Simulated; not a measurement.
{"formula": "TbBS3", "space_group": "Pna2_1", "property": "phonon spectrum", "method": {"name": "harmonic phonons by finite displacements in r²SCAN", "program": "Our DFT code for the forces and phonopy 4.13 for the dynamical matrices, with our own scripts for the force constants, their interpolation and the sums", "known_error": "In our tests of r²SCAN on insulators without moments, the highest optical frequency at Γ, without any longitudinal shift, was typically 1.3% from the measured one (91 crystals) and the entropy at 298 K 1.2% (62), with nine in ten within about 6 and 4%, but one soft polar mode was 30% too low. Those tests had phonopy's usual interpolation, and not this one, which hasn't been tested against measurement. It's least sure for the softest sound waves, which it can make too stiff or too soft, and so for the displacements, above all in layers, chains or molecules."}, "notes": ["The force constants are from frozen waves at 8 distinct wavevectors, on a superlattice that is at least 12 Å across.", "The LO–TO splitting is from Born charges and ε∞ found by perturbation theory in our DFT code with r²SCAN.", "The optical frequencies at Γ are without the shift of the longitudinal modes.", "The sums over the modes are given whether or not the crystal survives to each temperature, and leave out anharmonicity and thermal expansion.", "The sums also lack the part of the 4f electrons that are held in the core.", "An instability between the calculated wavevectors could be missed, as could a weak one to a uniform strain.", "The Debye temperature is that of a Debye spectrum with the same mean frequency, and can lie far from the usual one, which rests on the sound waves.", "Wavevectors q are in the reciprocal axes of the conventional cell.", "Our tests of these vibrations against measurement had no crystal with a partly filled 4f shell in the core.", "The remaining notes are on the crystal's structure and ground state.", "Tb is calculated as trivalent, with its 4f electrons held in the core, so their moment and levels are left out. Its PAW file is pslibrary's, regenerated with an added f projector that was set by agreement with VASP.", "The gap in r²SCAN is usually too narrow, but the 4f levels that are left out, above all Pr's and Tb's, can really lie inside a wide gap, and make the real one narrower still."], "structure": {"cell": {"a": 7.192, "b": 6.145, "c": 8.729}, "sites": [["Tb", "4a", 0.1213, 0.0535, 0], ["B", "4a", 0.1419, 0.6022, 0.1679], ["S", "4a", 0.0088, 0.373, 0.5041], ["S", "4a", 0.1746, 0.8274, 0.3014], ["S", "4a", 0.2079, 0.8656, 0.6955]], "relaxed_in": "r²SCAN", "starting_structure": "a measured one from the Crystallography Open Database"}, "values": {"has_imaginary_modes": false, "highest_frequency_cm-1": 900, "optical_frequencies_at_gamma_cm-1": [71, 75, 79, 85, 86, 92, 97, 102, 114, 130, 131, 135, 138, 146, 150, 153, 162, 165, 165, 173, 175, 183, 187, 190, 194, 198, 204, 214, 216, 225, 225, 232, 242, 280, 283, 288, 292, 305, 306, 318, 336, 418, 423, 423, 424, 456, 456, 460, 461, 803, 806, 813, 818, 861, 871, 881, 881], "highest_longitudinal_frequency_at_gamma_cm-1": 900, "frequencies_at_zone_boundary_cm-1": {"q = (1/2, 1/2, 0)": [36, 36, 55, 55, 78, 78, 89, 89, 95, 95, 104, 104, 128, 128, 141, 141, 146, 146, 155, 155, 174, 174, 176, 176, 196, 196, 196, 196, 210, 210, 211, 211, 217, 217, 237, 237, 289, 289, 296, 296, 314, 314, 316, 316, 424, 424, 426, 426, 455, 455, 455, 455, 819, 819, 820, 820, 869, 869, 878, 878], "q = (0, 1/2, 1/2)": [42, 42, 58, 58, 70, 70, 79, 79, 89, 89, 105, 105, 132, 132, 142, 142, 158, 158, 160, 160, 170, 170, 176, 176, 179, 179, 194, 194, 209, 209, 215, 215, 224, 224, 233, 233, 288, 288, 299, 299, 305, 305, 323, 323, 423, 423, 427, 427, 456, 456, 457, 457, 811, 811, 827, 827, 865, 865, 877, 877], "q = (1/2, 1/2, 1/2)": [43, 43, 47, 47, 78, 78, 79, 79, 100, 100, 106, 106, 132, 132, 145, 145, 149, 149, 154, 154, 174, 174, 176, 176, 186, 186, 192, 192, 212, 212, 213, 213, 224, 224, 232, 232, 291, 291, 296, 296, 312, 312, 316, 316, 423, 423, 427, 427, 454, 454, 457, 457, 811, 811, 826, 826, 870, 870, 877, 877], "q = (0, 1/2, 0)": [46, 46, 59, 59, 70, 70, 82, 82, 92, 92, 102, 102, 137, 137, 142, 142, 150, 150, 160, 160, 168, 168, 178, 178, 180, 180, 198, 198, 202, 202, 212, 212, 228, 228, 238, 238, 291, 291, 298, 298, 304, 304, 324, 324, 422, 422, 428, 428, 456, 456, 457, 457, 815, 815, 829, 829, 864, 864, 875, 875], "q = (0, 0, 1/2)": [52, 52, 52, 52, 81, 81, 82, 82, 93, 93, 95, 95, 132, 132, 135, 135, 154, 154, 156, 156, 164, 164, 178, 178, 182, 182, 196, 196, 209, 209, 211, 211, 232, 232, 238, 238, 285, 285, 290, 290, 308, 308, 327, 327, 421, 421, 424, 424, 458, 458, 458, 458, 808, 808, 815, 815, 876, 876, 883, 883], "q = (1/2, 0, 0)": [60, 60, 61, 61, 80, 80, 90, 90, 91, 91, 103, 103, 130, 130, 136, 136, 140, 140, 158, 158, 166, 166, 176, 176, 189, 189, 198, 198, 201, 201, 221, 221, 224, 224, 239, 239, 280, 280, 285, 285, 312, 312, 326, 326, 421, 421, 427, 427, 456, 456, 459, 459, 805, 805, 817, 817, 868, 868, 892, 892], "q = (1/2, 0, 1/2)": [63, 63, 63, 63, 76, 76, 76, 76, 101, 101, 101, 101, 128, 128, 128, 128, 156, 156, 156, 156, 173, 173, 173, 173, 188, 188, 188, 188, 209, 209, 209, 209, 233, 233, 233, 233, 284, 284, 284, 284, 320, 320, 320, 320, 424, 424, 424, 424, 457, 457, 457, 457, 811, 811, 811, 811, 881, 881, 881, 881]}, "dispersion_cm-1": {"(ζ, 0, 0)": {"ζ = 0": [0, 0, 0, 71, 75, 79, 85, 86, 92, 97, 102, 114, 130, 131, 138, 146, 150, 150, 160, 165, 165, 173, 175, 178, 183, 187, 190, 194, 200, 204, 214, 223, 225, 225, 232, 245, 280, 283, 288, 292, 306, 307, 318, 336, 418, 423, 423, 431, 456, 456, 460, 461, 803, 806, 813, 823, 861, 871, 881, 900], "ζ = 1/4*": [33, 34, 51, 73, 75, 76, 82, 91, 93, 94, 101, 111, 130, 135, 135, 142, 143, 145, 162, 163, 167, 169, 170, 177, 185, 194, 194, 196, 197, 204, 217, 222, 222, 230, 231, 244, 280, 282, 287, 287, 308, 315, 316, 333, 419, 423, 424, 430, 456, 456, 459, 460, 804, 806, 814, 821, 864, 870, 885, 898], "ζ = 1/2": [60, 60, 61, 61, 80, 80, 90, 90, 91, 91, 103, 103, 130, 130, 136, 136, 140, 140, 158, 158, 166, 166, 176, 176, 189, 189, 198, 198, 201, 201, 221, 221, 224, 224, 239, 239, 280, 280, 285, 285, 312, 312, 326, 326, 421, 421, 427, 427, 456, 456, 459, 459, 805, 805, 817, 817, 868, 868, 892, 892]}, "(0, ζ, 0)": {"ζ = 0": [0, 0, 0, 71, 75, 79, 85, 86, 97, 102, 102, 114, 131, 135, 137, 138, 146, 153, 156, 162, 165, 165, 173, 176, 187, 190, 194, 198, 204, 208, 214, 216, 225, 225, 232, 242, 280, 283, 292, 303, 305, 306, 318, 336, 419, 423, 423, 424, 456, 456, 460, 461, 806, 813, 818, 832, 861, 871, 881, 881], "ζ = 1/4*": [37, 40, 45, 60, 69, 78, 80, 85, 90, 99, 103, 110, 131, 138, 139, 141, 145, 155, 159, 162, 166, 167, 174, 178, 185, 189, 190, 196, 201, 210, 212, 216, 228, 229, 229, 240, 282, 291, 294, 300, 304, 307, 318, 331, 420, 422, 425, 426, 455, 456, 458, 459, 810, 814, 822, 832, 863, 867, 876, 879], "ζ = 1/2": [46, 46, 59, 59, 70, 70, 82, 82, 92, 92, 102, 102, 137, 137, 142, 142, 150, 150, 160, 160, 168, 168, 178, 178, 180, 180, 198, 198, 202, 202, 212, 212, 228, 228, 238, 238, 291, 291, 298, 298, 304, 304, 324, 324, 422, 422, 428, 428, 456, 456, 457, 457, 815, 815, 829, 829, 864, 864, 875, 875]}, "(0, 0, ζ)": {"ζ = 0": [0, 0, 0, 71, 75, 79, 85, 86, 92, 97, 102, 114, 130, 132, 135, 146, 150, 153, 155, 162, 165, 173, 174, 175, 183, 187, 190, 194, 198, 205, 216, 225, 225, 232, 234, 242, 280, 283, 288, 294, 305, 311, 318, 336, 418, 423, 424, 425, 456, 456, 460, 461, 803, 812, 813, 818, 871, 881, 881, 885], "ζ = 1/4*": [28, 29, 44, 66, 70, 80, 86, 87, 93, 94, 99, 108, 131, 132, 134, 142, 152, 153, 154, 162, 162, 170, 175, 176, 182, 187, 191, 198, 199, 207, 214, 219, 228, 233, 235, 240, 282, 285, 288, 293, 306, 310, 320, 333, 419, 422, 424, 425, 456, 457, 459, 460, 804, 811, 813, 817, 872, 879, 882, 884], "ζ = 1/2": [52, 52, 52, 52, 81, 81, 82, 82, 93, 93, 95, 95, 132, 132, 135, 135, 154, 154, 156, 156, 164, 164, 178, 178, 182, 182, 196, 196, 209, 209, 211, 211, 232, 232, 238, 238, 285, 285, 290, 290, 308, 308, 327, 327, 421, 421, 424, 424, 458, 458, 458, 458, 808, 808, 815, 815, 876, 876, 883, 883]}}, "density_of_states": {"bin_width_cm-1": 50, "percent_of_modes": [3, 14, 12, 18, 13, 7, 7, 0, 7, 7, 0, 0, 0, 0, 0, 0, 7, 7]}, "mean_frequency_cm-1": 300, "mean_frequency_by_element_cm-1": {"Tb": 97, "B": 624, "S": 260}, "debye_temperature_of_the_mean_frequency_K": 575, "widest_gap_cm-1": 342, "branch_groups": [{"branches": 12, "range_cm-1": [0, 114], "kinetic_energy_percent": {"Tb": 79, "S": 19}}, {"branches": 24, "range_cm-1": [126, 245], "kinetic_energy_percent": {"S": 84}}, {"branches": 8, "range_cm-1": [280, 336], "kinetic_energy_percent": {"S": 95}}, {"branches": 4, "range_cm-1": [418, 431], "kinetic_energy_percent": {"B": 69, "S": 31}}, {"branches": 4, "range_cm-1": [454, 461], "kinetic_energy_percent": {"S": 85, "B": 15}}, {"branches": 4, "range_cm-1": [803, 832], "kinetic_energy_percent": {"B": 84, "S": 16}}, {"branches": 4, "range_cm-1": [861, 900], "kinetic_energy_percent": {"B": 84, "S": 16}}], "zero_point_energy_meV_per_atom": 55.8, "vibrational_free_energy_meV_per_atom": {"50 K": 55, "100 K": 53, "200 K": 38, "298 K": 16, "600 K": -92, "1000 K": -291}, "vibrational_entropy_J_per_K_mol_atoms": {"50 K": 2.7, "100 K": 8.3, "200 K": 18.4, "298 K": 26.0, "600 K": 41.5, "1000 K": 53.7}, "isochoric_heat_capacity_J_per_K_mol_atoms": {"50 K": 5.1, "100 K": 11.4, "200 K": 17.6, "298 K": 20.3, "600 K": 23.4, "1000 K": 24.3}, "isochoric_specific_heat_at_298_K_J_per_g_K": 0.383, "mean_on_site_force_constant_N_per_m": {"Tb": 112, "B": 293, "S": 171}, "rms_displacement_along_one_axis_at_298_K_Å": {"Tb": 0.095, "B": 0.095, "S": 0.097}, "rms_displacement_along_one_axis_at_0_K_Å": {"Tb": 0.037, "B": 0.061, "S": 0.052}, "rms_displacement_by_axis_at_298_K_Å": {"Tb": {"a": 0.091, "b": 0.106, "c": 0.086}, "B": {"a": 0.097, "b": 0.096, "c": 0.093}, "S": {"a": 0.099, "b": 0.101, "c": 0.092}}}, "ground_state": {"method": "r²SCAN", "program": "our DFT code", "energy_above_hull_meV_per_atom": 15, "magnetic_order_without_4f_moments": "none"}, "notes_on_the_results": {"notes": ["For the interpolation, each force constant, apart from the dipoles' part, which is summed by Ewald's method, is shared among its pair's periodic images, with weights that fall as the seventh power of their distance, and the shares are then adjusted to meet Born and Huang's conditions of rotational invariance and zero stress. That leaves the modes at the superlattice's own wavevectors as they were calculated.", "The zone's boundary is listed only where a wave doubles the cell. The softest mode there has 74% of its kinetic energy on Tb and 24% on S.", "The dispersion's lines are in the reciprocal axes of the conventional cell, and run from Γ up to the wave that doubles the primitive cell. A point with * is interpolated, which is least sure for the lowest branches, and can make a real mode imaginary, or an imaginary one real. At ζ = 0 the longitudinal modes have their shift for that direction."]}, "run_times": {"this_property": ["Our DFT code, r²SCAN single point (20 atoms, 64 k-points): 35 s on 4 vCPUs (AMD EPYC).", "Our DFT code, r²SCAN single point, 136 runs: from 11 s (20 atoms, 64 k-points) to 77 s (40 atoms, 32 k-points) on 16 vCPUs, summing to 72 min.", "Our DFT code, r²SCAN DFPT permittivity and Born charges with their ground state (20 atoms, 54 k-points, 360-point k-mesh for the field's response in a reduced basis): 3.9 min on 16 vCPUs (AMD EPYC).", "phonopy, phonon spectrum and thermal properties from given force constants (20 atoms): 5 s on 4 vCPUs (AMD EPYC).", "phonopy, phonon spectrum and thermal properties from given force constants (20 atoms): 15 s on 1 vCPU (Intel Xeon).", "phonopy, phonon density of states from given force constants (20 atoms): 3 s on 1 vCPU (Intel Xeon).", "phonopy, phonon dispersion from given force constants (20 atoms): 1 s on 1 vCPU (Intel Xeon).", "Together these used 20 vCPU-hours."]}}